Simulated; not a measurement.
{"formula": "Sr4GeSe5", "space_group": "I4", "property": "dielectric response", "method": {"name": "r²SCAN perturbation theory for the field, and r²SCAN+rVV10 finite displacements for the vibrations, at 0 K", "program": "dft", "known_error": "In our tests against measurements, in r²SCAN, electronic permittivities of main-group and closed-shell compounds were typically 4% too high (65 crystals)."}, "notes": ["The indices and the reflectance, at normal incidence, hold well below the gap and above the vibrations, and the polarisability is by Clausius and Mossotti's relation. A single permittivity is a mean over directions, and the single index and the reflectance follow from the mean electronic permittivity. The principal indices are listed lowest first, and the birefringence is their spread.", "Tensors have x along a and y in the plane of a and b, and a Born tensor is that of the atom at its site's listed position, with a row for each direction of the field. An element's sites are numbered in the structure's order.", "The listed frequencies are harmonic, at Γ and transverse, with each degenerate set given once. Stability away from Γ wasn't calculated.", "The remaining notes are on the crystal's structure and ground state.", "The gap in r²SCAN+rVV10 is typically 20 to 30% too narrow, by our tests."], "caution": "Some of these results are doubtful; see the notes after them.", "structure": {"cell": {"a": 9.719, "c": 6.2}, "sites": [["Sr", "8c", 0.0997, 0.3, 0], ["Ge", "2a", 0, 0, 0.4629], ["Se", "2a", 0, 0, 0.056], ["Se", "8c", 0.0968, 0.2913, 0.4988]], "relaxed_in": "r²SCAN+rVV10", "starting_structure": "a calculated one from the Alexandria database"}, "values": {"static_permittivity": null, "electronic_permittivity": 5.78, "ionic_permittivity": null, "refractive_index": 2.4, "principal_refractive_indices": [2.334, 2.438, 2.438], "birefringence": 0.104, "reflectance_below_the_gap": 0.17, "electronic_polarisability_Å3_per_formula_unit": 42.9, "static_permittivity_tensor": null, "electronic_permittivity_tensor": [[5.94, 0, 0], [0, 5.94, 0], [0, 0, 5.45]], "born_charges_e": [{"site": "Sr", "mean": 2.36, "tensor": [[2.59, 0.08, -0.03], [0.07, 2.12, -0.04], [-0.1, -0.33, 2.37]]}, {"site": "Ge", "mean": 3.17, "tensor": [[3.67, -0.03, 0], [0.03, 3.67, 0], [0, 0, 2.19]]}, {"site": "Se1", "mean": -2.24, "tensor": [[-1.9, 0.07, 0], [-0.07, -1.9, 0], [0, 0, -2.9]]}, {"site": "Se2", "mean": -2.6, "tensor": [[-2.43, -0.3, -0.04], [-0.26, -3.16, -0.09], [-0.09, -0.24, -2.19]]}], "infrared_active_frequencies_cm-1": [18, 73, 79, 98, 105, 109, 116, 133, 148, 150, 154, 156, 163, 190], "permittivity_that_each_adds": null, "other_optical_frequencies_cm-1": [79, 100, 105, 138, 156, 159], "highest_polar_longitudinal_frequency_cm-1": 220}, "ground_state": {"method": "r²SCAN+rVV10", "program": "dft", "energy_above_hull_meV_per_atom": 57, "magnetic_order": "none"}, "notes_on_the_results": {"notes": ["The static permittivity is too unsure to count as a result. A polar vibration, at 18 cm⁻¹, is too near zero to tell whether the crystal would distort, since for such a vibration a real frequency under 20 cm⁻¹ can't be told from an imaginary one. As calculated, the static permittivity would be 197 in the plane of a and b and 10.8 along c, with a mean of 135. The polar vibrations' mean frequency, weighted by what each adds and taken over inverse squares, is only roughly 19 cm⁻¹.", "The lowest optical vibration's kinetic energy is 63% Ge and 32% Se, and the highest one's 57% Ge and 40% Se."]}, "run_times": {"this_property": ["r²SCAN+rVV10 finite-difference Γ-point phonons with their ground state (10 atoms, 48 k-points): 72 s on 16 vCPUs (Intel Xeon).", "r²SCAN DFPT permittivity and Born charges with their ground state (10 atoms, 48 k-points, further k-points of its own for the field's response): 38 s on 16 vCPUs (AMD EPYC).", "Together these used 29 vCPU-minutes."]}}